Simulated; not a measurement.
{"formula": "BaMgAs2", "space_group": "Fmm2", "property": "electric field gradients and quadrupole couplings", "method": {"name": "r²SCAN+rVV10", "program": "dft", "known_error": "These runs use's own PAW data, which differ from the ground state's."}, "notes": ["The gradients are for atoms at rest. Vzz is the tensor's principal value of largest size. A coupling is the size of eQVzz/h, for the isotope's tabulated quadrupole moment Q (Stone, IAEA, INDC(NDS)-0833, 2021). A site's number counts its element's sites in the structure's order."], "caution": "Some of these results are doubtful; see the notes after them.", "structure": {"cell": {"a": 6.14, "b": 23.545, "c": 5.978}, "sites": [["Ba", "8c", 0, 0.1093, 0], ["Mg", "8b", 0.25, 0.25, 0.2486], ["As", "8c", 0, 0.1831, 0.4985], ["As", "8d", 0.2015, 0, 0.2871]], "relaxed_in": "r²SCAN+rVV10", "starting_structure": "a calculated one from the Alexandria database"}, "values": {"sites": {"Ba": {"Vzz_1e21_V_per_m2": -1.93, "asymmetry": 0.21, "isotope": "137Ba", "quadrupole_coupling_size_MHz": 11.0, "highest_NQR_line_MHz": 5.55}, "Mg": {"Vzz_1e21_V_per_m2": 0.23, "asymmetry": 0.05, "isotope": "25Mg", "quadrupole_coupling_size_MHz": 1.12, "highest_NQR_line_MHz": 0.336}, "As1": {"Vzz_1e21_V_per_m2": 1.98, "asymmetry": 0.94, "Vzz_axis": "along b", "isotope": "75As", "quadrupole_coupling_size_MHz": 14.9, "highest_NQR_line_MHz": 8.47}, "As2": {"Vzz_1e21_V_per_m2": -38.6, "asymmetry": 0.3, "Vzz_axis": "along b", "isotope": "75As", "quadrupole_coupling_size_MHz": 290, "highest_NQR_line_MHz": 147}}}, "ground_state": {"method": "r²SCAN+rVV10", "program": "dft", "energy_above_hull_meV_per_atom": 43, "magnetic_order": "none"}, "notes_on_the_results": {"notes": ["By Löwdin's projections in the DFT code, As1's p orbital along the axis of Vzz holds 1.54 electrons, and the two across it 1.54 each on average; As2's p orbital along the axis of Vzz holds 1.52 electrons, and the two across it 0.97 each on average. These counts move charge from anions to cations, so they compare only between sites with like neighbours, and to about 0.03 electron. In our tests such counts followed large changes of a gradient, but not always those of about 10%.", "At Ba and Mg, a coarser mesh of k-points may change the gradient by up to a quarter, or by 0.04 × 10²¹ V/m² where it is small.", "Where the asymmetry is near 1, Vzz's sign and axis say little.", "The remaining notes are on the crystal's structure and ground state.", "The ground state's bands, in r²SCAN+rVV10, touch or overlap only slightly, and that functional can close a real gap."]}, "run_times": {"this_property": ["r²SCAN+rVV10 single point with electric field gradients (8 atoms, 2,016 k-points): 4.7 min on 4 vCPUs (Intel Xeon).", "r²SCAN+rVV10 single point with electric field gradients on a coarser k-mesh as a check (8 atoms, 1,125 k-points): 4.5 min on 4 vCPUs (Intel Xeon).", "r²SCAN+rVV10 single point (8 atoms, 448 k-points): 19 s on 16 vCPUs (AMD EPYC).", "Together these used 42 vCPU-minutes."]}}